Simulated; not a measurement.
{"formula": "Ag3Cu2PuO6", "space_group": "C2/m", "property": "band gap", "method": {"name": "HSE06, without phonons or spin–orbit coupling", "program": "dft", "known_error": "We have no test on such magnets, and in our tests on four magnetic dioxides of actinides HSE06 missed the measured gap by 0.3 eV on average."}, "notes": ["Whether the gap is direct is judged in the zone of the magnetic cell, which is twice as large as the crystal's primitive cell and folds its bands.", "Spin–orbit coupling, which is left out, splits a partly filled f shell, and may change this gap markedly.", "The remaining notes are on the crystal's structure and ground state.", "r²SCAN binds monovalent Cu in oxides too weakly against divalent Cu and the metal, by about 0.1 eV for each Cu atom in our test against measurement. So it makes Cu₂O unstable against CuO and Cu, though the real one is stable.", "A partly filled 5f shell has several states in r²SCAN, and a calculation can end in one that is up to 0.1 eV per atom above the lowest, with another gap and another ranking of the magnetic orders.", "r²SCAN puts the filled 5f levels of plutonium too high and the empty ones too low, so the real gap may be much wider than r²SCAN's, as it was by 1.5 to 2 eV in our tests of three dioxides.", "r²SCAN can choose the wrong magnetic order, or give one to a crystal that really has none."], "caution": "The crystal's structure or ground state is in some doubt; see the notes after the results.", "values": {"band_gap_eV": 2.3, "gap_type": "indirect, but nearly direct", "least_direct_gap_eV": 2.31, "band_gap_with_spin_orbit_eV": null}, "structure": {"cell": {"a": 5.764, "b": 9.016, "c": 6.546, "beta": 104.68}, "sites": [["Ag", "2a", 0, 0, 0], ["Ag", "4g", 0, 0.3265, 0], ["Cu", "4h", 0, 0.1607, 0.5], ["Pu", "2d", 0, 0.5, 0.5], ["O", "4i", 0.0971, 0, 0.3353], ["O", "8j", 0.0754, 0.3227, 0.3226]], "relaxed_in": "r²SCAN", "starting_structure": "a calculated one from the Alexandria database"}, "ground_state": {"method": "r²SCAN", "program": "dft", "energy_above_hull_meV_per_atom": 62, "band_gap_eV": 0.73, "band_gap_with_spin_orbit_eV": 0.57, "magnetic_order": "antiferromagnetic"}, "notes_on_the_results": {"notes": ["HSE06 with spin–orbit coupling isn't set up here for magnets. The change that the coupling makes in r²SCAN would leave a gap of 2.14 eV, but what it does to this partly filled shell there needn't hold in HSE06.", "The remaining notes are on the crystal's structure and ground state.", "The ground state's moments on plutonium are the spins alone, without the orbital moments that spin–orbit coupling brings. The real moments on plutonium, and their order, may be quite different, or they may vanish.", "The ground state's band edges weren't searched for again with spin–orbit coupling, so its gap with that may be too wide."]}, "run_times": {"this_property": ["HSE06 single point with band energies (24 atoms, 30 k-points, bands at 7 k-points, spin-polarised): 2.6 h on 16 vCPUs (Intel Xeon).", "PBEsol+U single point, 2 runs (24 atoms, 9 k-points, spin-polarised): 37 to 40 s each on 4 vCPUs (Intel Xeon).", "PBEsol+U search for the lowest filling of the orbitals (24 atoms, 9 k-points, spin-polarised, light settings): 3.0 min on 4 vCPUs (Intel Xeon).", "HSE06 single point with band energies, unfinished (24 atoms, 30 k-points, bands at 7 k-points, spin-polarised): 5.0 h on 16 vCPUs (Intel Xeon).", "Together these used 123 vCPU-hours."]}}